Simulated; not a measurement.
{"formula": "HfTiO4", "space_group": "I4_1/a", "property": "electric field gradients and quadrupole couplings", "method": {"name": "r²SCAN", "program": "dft", "known_error": "In our tests on 74 crystals, 83 quadrupole couplings of various elements lay typically 10% from the measured ones, and within 25% four times in five, though small ones can be far off."}, "notes": ["The gradients are for atoms at rest. Vzz is the tensor's principal value of largest size. A coupling is the size of eQVzz/h, for the isotope's tabulated quadrupole moment Q (Stone, IAEA, INDC(NDS)-0833, 2021).", "Spin–orbit coupling is left out, which can move the gradients at and beside Hf. In our tests it moved some heavy elements' by next to nothing, and Bi's in Bi₂Se₃ by over half.", "The remaining notes are on the crystal's structure and ground state.", "In a wide-gap oxide of Ti, V, Nb, Ta, Mo or W, the gap in r²SCAN is typically 0 to 15% below the measured edge of absorption, by our tests."], "structure": {"origin_choice": 2, "cell": {"a": 4.944, "c": 10.421}, "sites": [["Hf", "4a", 0, 0.25, 0.125], ["Ti", "4b", 0, 0.25, 0.625], ["O", "16f", 0.1862, 0.0172, 0.2885]], "relaxed_in": "r²SCAN", "starting_structure": "a calculated one from the Alexandria database"}, "values": {"sites": {"Hf": {"Vzz_1e21_V_per_m2": 1.54, "asymmetry": 0.0, "isotope": "177Hf", "quadrupole_coupling_size_MHz": 125, "highest_NQR_line_MHz": 26.9}, "Ti": {"Vzz_1e21_V_per_m2": 6.67, "asymmetry": 0.0, "Vzz_axis": "along c", "isotope": "49Ti", "quadrupole_coupling_size_MHz": 39.8, "highest_NQR_line_MHz": 8.54}, "O": {"Vzz_1e21_V_per_m2": -2.01, "asymmetry": 0.5, "isotope": "17O", "quadrupole_coupling_size_MHz": 1.24, "highest_NQR_line_MHz": 0.357}}}, "ground_state": {"method": "r²SCAN", "program": "dft", "energy_above_hull_meV_per_atom": 19, "magnetic_order": "none"}, "run_times": {"this_property": ["r²SCAN single point with electric field gradients (12 atoms, 288 k-points): 11 s on 4 vCPUs (AMD EPYC)."]}}